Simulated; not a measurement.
{"compound": "Ti(C5H5)2Cl2", "formula": "C10H10Cl2Ti", "g_per_mol": 249.0, "ligands_with_charges_guessed_from_their_bond_lengths": {"C5H5": "c1cc[cH-]c1, bound by 5 C in the start", "Cl": "[Cl-], bound by 1 Cl in the start"}, "crystal": "This packing is hypothetical. The start is the measured structure of Zr(C5H5)2Cl2 (at 298 K, Corey et al., 1995, doi:10.1107/S0108270194011509; COD 2003328), with its Zr replaced by Ti. A real crystal of the compound, if there is one, may pack or join in another way, which would probably make it less volatile. As it's used here, it's in P-1 and is made of molecules, with 4 C10H10Cl2Ti in a primitive cell.", "method": "Plane-wave PAW DFT in VASP 6.6.1, at 520 eV, without spin–orbit coupling. rev-vdW-DF2 relaxed the crystal, with its cell and in its starting symmetry unless a mode at Γ proved clearly unstable, and the free molecule. r²SCAN-D4, r²SCAN+rVV10 and, in all but the dearest crystals, PBE0-D4 are single points on those structures. The compound is taken to stay this crystal and to evaporate whole: melting, other crystal forms, the loss of a ligand and decomposition weren't calculated, so a value doesn't show that it can be sublimed. Each molecule is in a cube that keeps it over 9 Å from its images, with a dipole correction. The crystal's k-mesh is 2×2×2 for its energies, in a primitive cell of 7.8×11.5×12.0 Å. PBE0's exact exchange is cut off at 7 Å in both phases. No larger or smaller molecule was tried in the vapour. Every method shares rev-vdW-DF2's harmonic vibrations. The crystal has no thermal expansion or disorder, which overstates the entropy of sublimation and the pressure. The gas is ideal, with one conformer and any mirror image. Above its melting point the real pressure is the liquid's, which is lower. The vibrations come from finite differences, of 0.015 Å in the gas and 0.015 Å in the crystal, in a cell of 184 atoms at one k-point, with Phonopy and no dipole–dipole correction. Imaginary modes count as real, and none as under 8 cm⁻¹. By our own approximation, each group that can turn has a weak further spring, so that its entropy tends to a free rotor's and doesn't grow without limit.", "known_errors": ["In a check against measurements, rev-vdW-DF2 met our marks for enthalpies and temperatures, but missed our mark for changes between like compounds. They're mostly halides, carbonyls, cyclopentadienyls and β-diketonates, with no amide or alkoxide. Some vibrations, single points and gases' shapes were redone after its first scores.", "On 69 measured crystals the enthalpy's mean error was 13% in rev-vdW-DF2, 13% in r²SCAN-D4, 19% in r²SCAN+rVV10 and 11% in PBE0-D4, with biases of +8%, +3%, +17% and +3%. Part of that is the measurements', as two of one compound differ by 13% on average, in the 39 that have several. In rev-vdW-DF2 the change between 92 like pairs was off by 14 kJ/mol (81% of its mean size), with the right sign in 40 of the 53 changes of 10 kJ/mol or more.", "On 29, the kelvins at which a measured pressure is reached were off by 8%, 12%, 8% and 12%, in that order of methods, and the pressures by a mean 1.0, 1.6, 1.0 and 1.7 powers of ten. For the 16 metal-organics, hypothetical packings included, log10 of the calculated pressure over the measured one averaged +1.2, +1.9, +0.1 and +2.4, and 9 M(acac)3's entropies of sublimation were 12 to 20% too high, which r²SCAN+rVV10's high enthalpies offset.", "Hypothetical packings were off by 24% in 25 enthalpies and 15% in 6 temperatures, in rev-vdW-DF2. The worst temperature, ZrBr4's, was off by -44%.", "A second DFT program, our DFT code, repeated 44 early crystals' static energies on the same structures. It differed by a mean 1.5% in r²SCAN+rVV10, but was always lower in rev-vdW-DF2: by 4 to 7% for compounds with carbon, and by up to 18% for halides.", "In small crystals, 680 eV (six tested) or finer grids (five) moved the static energies by 0.6% at most. Another 3 Å on the least vacuum and the mesh's least repeat (eleven) moved them by up to 0.3%, or 2% in SbI3. A larger cell for the vibrations moved six crystals' entropies by up to 1.6%, and their lowest optical modes by up to 7%, but in 39 whose first cell had forces of over 0.04 eV/Å it moved the entropy by up to 6%, and in 17 of those a low mode by 10 to 58%. ", "For a random 30 early molecules of over 35 atoms, a longer search of the gas's shapes, from another seed, gained at most 0.6 kJ/mol (0.3% of the static energy). "], "spin": {"net_unpaired_electrons": "0", "about": "The lowest that was found in r²SCAN, for the molecule in its starting shape. It's held in both phases, with the crystal's molecules parallel.", "others_in_kJ_per_mol_above_it": {"2": 201}}, "sublimation": [{"change": "Ti(C5H5)2Cl2, crystal → Ti(C5H5)2Cl2, gas", "static_energy_kJ_per_mol": {"rev-vdW-DF2": 118.3, "r²SCAN-D4": 104.3, "r²SCAN+rVV10": 120.5, "PBE0-D4": 106.7, "range": "16.2 kJ/mol, 14% of their mean size"}, "enthalpy_at_298_K_kJ_per_mol": {"rev-vdW-DF2": 113.2, "r²SCAN-D4": 99.2, "r²SCAN+rVV10": 115.4, "PBE0-D4": 101.6, "range": "16.2 kJ/mol, 15% of their mean size"}, "entropy_at_298_K_and_1_bar_J_per_mol_K": 201, "zero_point_change_kJ_per_mol": -2.7}], "vapour_pressure_over_the_crystal": {"°C": [25, 125, 175, 225], "log10_Pa": {"r²SCAN-D4": [-1.9, 2.5, 3.9, 5.0], "r²SCAN+rVV10": [-4.7, 0.3, 2.0, 3.3], "PBE0-D4": [2.1, 4.8]}, "K_at_which_it_is_133_Pa_(1_Torr)": {"rev-vdW-DF2": 443, "r²SCAN-D4": 388, "r²SCAN+rVV10": 452, "PBE0-D4": 397, "range": "64 K, 15% of their mean size"}}, "parts_of_the_first_static_energy_kJ_per_mol": {"parting_the_rigid_molecules_in_rev-vdW-DF2": 121.9, "their_relaxing_in_the_gas_in_rev-vdW-DF2": -3.6, "the_D4_term_of_r²SCAN-D4": 51.6, "the_D4_term_of_PBE0-D4": 88.6}, "in_rev-vdW-DF2": {"mean_bonds_Å": {"relaxed_crystal": {"Ti–Cl": 2.367, "Ti–C": 2.391}, "gas": {"Ti–Cl": 2.329, "Ti–C": 2.404}}, "crystal": {"density_g_per_cm3": 1.669, "short_contacts_between_molecules_Å": {"Cl···H": 2.57, "C···C": 3.22, "H···H": 2.1}, "lowest_optical_modes_at_Γ_cm-1": "22 29 33 37 38 41 44 50 51 53 57 57", "space_group": "P-1", "hall_symbol": "-P 1", "cell_Å_and_degrees": [7.784, 11.546, 11.98, 70.848, 77.237, 88.554], "fractional_sites": "Ti 0.0986 0.2374 0.1151; Ti 0.6649 0.2646 0.6236; Cl 0.2556 0.0806 0.0557; Cl 0.1333 0.3771 0.9157; Cl 0.7057 0.4177 0.4308; Cl 0.9116 0.1539 0.5702; C 0.2156 0.4109 0.1442; C 0.1250 0.3327 0.2591; C 0.3637 0.3494 0.1014; C 0.2139 0.2207 0.2866; C 0.3637 0.2332 0.1903; C 0.8452 0.1616 0.2760; C 0.8824 0.0722 0.2182; C 0.8012 0.2707 0.1905; C 0.8570 0.1239 0.0978; C 0.8043 0.2450 0.0820; C 0.5297 0.0820 0.6155; C 0.4727 0.0906 0.7337; C 0.4682 0.1830 0.5330; C 0.3676 0.1947 0.7243; C 0.3687 0.2533 0.6004; C 0.6472 0.2643 0.8237; C 0.8286 0.2620 0.7722; C 0.5854 0.3784 0.7573; C 0.8801 0.3737 0.6744; C 0.7307 0.4458 0.6673; H 0.1733 0.5003 0.0961; H 0.0072 0.3537 0.3160; H 0.4559 0.3838 0.0137; H 0.1737 0.1408 0.3678; H 0.4583 0.1638 0.1836; H 0.8531 0.1504 0.3686; H 0.9264 0.9810 0.2590; H 0.7685 0.3572 0.2062; H 0.8769 0.0781 0.0300; H 0.7772 0.3086 0.9990; H 0.6132 0.0129 0.5918; H 0.5024 0.0287 0.8170; H 0.4973 0.2062 0.4348; H 0.3005 0.2246 0.7992; H 0.3090 0.3396 0.5637; H 0.5675 0.1920 0.8996; H 0.9124 0.1861 0.8003; H 0.4517 0.4091 0.7741; H 0.0106 0.3991 0.6151; H 0.7256 0.5362 0.6021"}, "gas": {"Ti(C5H5)2Cl2": {"search": "The learned potential OrbMol-v2 relaxed 16 shaken starts, with any groups turned, and no other isomer tried. DFT relaxed the shape that it has in the crystal's start, and the potential's lowest. They ended within 0.3 kJ/mol. One ring was then turned halfway to its next atom and it was relaxed again, which lowered it by 0.3 kJ/mol.", "ligand_atoms_at_bonding_distance": "Ti has 10 C and 2 Cl", "dipole_D": 4.73, "symmetry_within_0.3_Å": {"symmetry_number": 2, "is_chiral": true}, "lowest_modes_cm-1": "27 57 125 165 183 191 200 230 236 266 275 296", "structure_Å": "Ti 0.007 0.005 -0.003; Cl 0.192 2.279 -0.469; Cl 2.142 -0.599 -0.710; C -1.202 -1.829 -0.921; C -2.161 -0.836 -0.560; C -0.431 -1.314 -1.993; C -1.945 0.294 -1.376; C -0.867 0.000 -2.260; C -1.113 0.162 2.091; C 0.014 1.014 2.204; C -0.635 -1.177 1.974; C 1.178 0.223 2.103; C 0.775 -1.136 1.967; H -1.095 -2.815 -0.476; H -2.919 -0.931 0.212; H 0.399 -1.819 -2.475; H -2.475 1.241 -1.314; H -0.422 0.690 -2.970; H -2.153 0.477 2.118; H -0.015 2.096 2.281; H -1.249 -2.070 1.895; H 2.200 0.589 2.072; H 1.441 -1.985 1.837"}}}, "run_times": ["r²SCAN single point on a molecule, to choose its spin, in VASP, 2 runs (23 atoms): 60 to 142 s each on 16 vCPUs (AMD EPYC).", "rev-vdW-DF2 relaxation of a crystal and its cell in VASP (92 atoms): 5,554 s on 16 vCPUs (AMD EPYC).", "rev-vdW-DF2 force constants of a crystal by finite differences in VASP, 6 runs (184 atoms): 4,667 to 6,208 s each on 16 vCPUs (AMD EPYC).", "phonons and free energies from the force constants, in Phonopy (92 atoms): 5 s on 4 vCPUs (AMD EPYC).", "single points on a crystal, up to r²SCAN+rVV10, in VASP (92 atoms): 684 s on 16 vCPUs (AMD EPYC).", "single points on a crystal, up to PBE0, in VASP (92 atoms): 4,421 s on 32 vCPUs (AMD EPYC).", "rev-vdW-DF2 single point on a molecule in its crystal's shape, in VASP, 2 runs (23 atoms): 67 to 105 s each on 16 vCPUs (AMD EPYC).", "a search of a molecule's shapes, with the learned potential OrbMol-v2 (23 atoms): 50 s on 8 vCPUs (AMD EPYC).", "rev-vdW-DF2 relaxation of a molecule in VASP, 3 runs (23 atoms): 383 to 871 s each on 16 vCPUs (AMD EPYC).", "rev-vdW-DF2 force constants of a molecule by finite differences in VASP, 2 runs (23 atoms): 1,021 to 1,259 s each on 16 vCPUs (AMD EPYC).", "single points on a molecule, up to r²SCAN+rVV10, in VASP (23 atoms): 205 s on 16 vCPUs (AMD EPYC).", "single points on a molecule, up to PBE0, in VASP (23 atoms): 185 s on 16 vCPUs (AMD EPYC)."]}